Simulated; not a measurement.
{"formula": "Sn", "space_group": "Fd-3m", "property": "the optical frequencies, with the atoms that move in each", "method": {"name": "lattice dynamics at Γ, starting from the crystal as relaxed in revPBE+D3", "program": "our DFT code", "run_in": "revPBE+D3", "as_run": ["Our DFT code calculated the vibrations at Γ by perturbation theory in revPBE+D3, for the relaxed crystal."], "in_general": "The harmonic frequencies at the zone centre of the primitive cell are calculated in the ground state's own method and magnetic order, for a metal or an insulator. They leave out the longitudinal shift, anharmonicity and the rest of the zone, so they can't show that a crystal is stable. Against 15 or more crystals' measurements, r²SCAN's and HSE06's highest frequency was typically 2 or 3% off, more if soft. Our DFT code gives the force constants, or VASP the forces on displaced atoms, from which our own scripts take them. The scripts impose the crystal's symmetry and the acoustic sum rule, and find the modes."}, "notes": ["Our DFT code calculated the vibrations at Γ by perturbation theory in revPBE+D3, for the relaxed crystal."], "structure": {"origin_choice": 2, "cell": {"a": 6.553}, "sites": [["Sn", "8a", 0.125, 0.125, 0.125]], "relaxed_in": "revPBE+D3", "starting_structure": "a measured one from the Crystallography Open Database"}, "values": {"lowest_optical_vibration_at_Γ_in_cm⁻¹": 185, "highest_vibration_at_Γ_without_the_longitudinal_shift_in_cm⁻¹": 185}, "notes_on_the_results": {"notes": ["Optical vibrations at Γ in cm⁻¹: 185 (×3).", "The root mean square of all the frequencies at Γ, with the three acoustic ones as zero, is 131 cm⁻¹."]}, "run_times": {"this_calculation": ["Our DFT code, revPBE+D3 DFPT Γ-point phonons with their ground state (2 atoms, 14×14×14 k-mesh): 21 s on 4 vCPUs (Intel Xeon)."]}}